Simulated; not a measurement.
{"formula": "CdSe", "space_group": "P6_3mc", "property": "the electronic permittivity and Born charges in a chosen functional, on the same structure", "method": {"name": "the electrons' response, starting from the crystal as relaxed in r²SCAN+rVV10", "program": "our DFT code", "settings": {"functional": "r2scan"}, "run_in": "r²SCAN", "as_run": ["Our DFT code calculated the response to a field by perturbation theory in r²SCAN, on the structure from r²SCAN+rVV10."], "by_quantity": ["birefringence: r²SCAN, on the structure from r²SCAN+rVV10, of the electrons alone, at long wavelengths; in size", "electronic permittivity: r²SCAN, on the structure from r²SCAN+rVV10", "refractive index: r²SCAN, on the structure from r²SCAN+rVV10, of the electrons alone, at long wavelengths"], "in_general": "Perturbation theory in the chosen functional, with no U, gives the electrons' response to a uniform field, with local fields and exchange and correlation. The structure and magnetic order stay the ground state's, so a difference between functionals is the electrons' alone. Against about 20 crystals' measurements, the mean permittivity in PBEsol was typically 10% high, in r²SCAN 4% high and in HSE06 2% off, more at narrow gaps. Our DFT code, or in a repeat VASP, gives the permittivity and the Born charges, and our own scripts impose the crystal's symmetry and the charges' sum rule, and take square roots for the indices."}, "notes": ["Our DFT code calculated the response to a field by perturbation theory in r²SCAN, on the structure from r²SCAN+rVV10."], "structure": {"cell": {"a": 4.317, "c": 7.041}, "sites": [["Cd", "2b", "1/3", "2/3", 0], ["Se", "2b", "1/3", "2/3", 0.3759]], "relaxed_in": "r²SCAN+rVV10", "starting_structure": "a measured one from the Crystallography Open Database"}, "values": {"electronic_permittivity_in_r²SCAN": 6.36, "refractive_index_in_r²SCAN": 2.522, "birefringence_in_r²SCAN": 0.017}, "notes_on_the_results": {"notes": ["Electronic permittivity ε∞, with the ions held: 6.33 in the plane of a and b and 6.42 along c, with a mean of 6.36. Well below the gap and above the vibrations, the mean gives a refractive index of 2.522, and the birefringence is 0.017, with the higher index for a field along c.", "Born charges in e, as means over directions: Cd +2.21, Se −2.21."]}, "run_times": {"this_calculation": ["Our DFT code, r²SCAN single point (4 atoms, 245 k-points): 4 s on 4 vCPUs (Intel Xeon).", "Our DFT code, r²SCAN DFPT permittivity and Born charges with their ground state (4 atoms, 245 k-points, 1,568-point k-mesh for the field's response in a reduced basis): 3.5 min on 4 vCPUs (Intel Xeon).", "Together these used 14 vCPU-minutes."]}}